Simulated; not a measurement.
{"formula": "Pd2InSi", "space_group": "P2_1/c", "property": "optical response and colour of a metal", "method": {"name": "r²SCAN", "program": "dft", "known_error": "In our tests on 21 metals, its reflectance near 633 nm missed the measured one by 4 percentage points in the median, but by 19 to 28 in copper, TiN and AuAl₂, and in an earlier test by 38 in VN."}, "notes": ["The spectrum is that of independent particles, without local fields or spin–orbit coupling. The free electrons' damping isn't calculated, but taken as 0.1 eV. The transitions between bands are smeared by 0.1 eV, and their lifetimes, which would smooth peaks and dips, are left out.", "A reflectance is a flat surface's at normal incidence, and the colour is that of its mirror reflection in daylight. They and ε are means over polarisations. The film is free-standing and has that mean ε, and the sunlight is AM1.5G. The sphere is far smaller than the wavelength, and a value for a range is a mean over photon energy.", "The lowest plasmon is taken as the first energy at which ε₁ rises through zero with an ε₂ under 2, or under 5 if that zero is sharp. The strongest peak of energy loss can lie far higher. Over 8 eV ε₁ often grazes zero, so the plasmon can be many eV wide, and another zero could have counted. Its energy hasn't been tested against measurement."], "structure": {"cell": {"a": 7.246, "b": 6.442, "c": 5.746, "beta": 89.78}, "sites": [["Pd", "4e", 0.0915, 0.1967, 0.4931], ["Pd", "4e", 0.3113, 0.7038, 0.0155], ["In", "4e", 0.391, 0.1052, 0.2053], ["Si", "4e", 0.1135, 0.5491, 0.3184]], "relaxed_in": "r²SCAN", "starting_structure": "a guess, made by putting other elements into another crystal's structure, and relaxing or resizing it with learned potentials"}, "values": {"unscreened_plasma_energy_of_free_electrons_eV": 3.82, "least_unscreened_plasma_energy_over_polarisations_eV": 3.26, "polarisation_of_plasmon_and_onset": "in the direction in which the crystal conducts best", "lowest_plasmon_eV": 14.52, "interband_onset_eV": null, "reflectance_percent": {"450 nm": 52, "550 nm": 54, "633 nm": 58, "650 nm": 59}, "permittivity_at_633_nm": {"ε1": -4.2, "ε2": 23}, "interband_ε2": {"0.5 eV": 59, "0.75 eV": 43, "1 eV": 34, "1.25 eV": 29, "1.5 eV": 28, "2 eV": 21, "3 eV": 14, "5 eV": 7.4}, "plasmonic_quality_−ε1/ε2_at_633_nm": 0.19, "colour_CIELAB": {"L*": 79, "a*": 3, "b*": 2, "C*": 3}, "sunlight_absorbed_by_an_opaque_piece_percent": 41, "daylight_through_a_10_nm_film_percent": 24, "width_of_hyperbolic_range_eV": 0.0, "absorption_of_a_small_sphere_in_water_um2_per_um3": {"400 to 700 nm": 15, "700 to 1350 nm": 5.0}, "mean_interband_ε2_from_800_to_2500_nm": 36}, "ground_state": {"method": "r²SCAN", "program": "dft", "energy_above_hull_meV_per_atom": 0, "magnetic_order": "none"}, "notes_on_the_results": {"notes": ["The free electrons' plasma energy is 3.82 eV (4.5 at 8° from c, 3.6 nearly perpendicular to the bc plane and 3.3 along b). The plasmon is given for light polarised in the direction in which the crystal conducts best. That polarisation's ε₁ first rises through zero at 1.99 eV, but with an ε₂ of 16 that is too damped to count as a plasmon. The lowest zero that is sharp, or has little loss, is the plasmon at 14.52 eV.", "For light polarised in the direction in which the crystal conducts best, the ε₂ of the transitions between bands is already over 1 at 0.3 eV, the lowest energy that is looked at, so no onset is given. A clear window, in which it stays under 1 just above the plasmon, is looked for only where the plasmon lies under 5 eV.", "At 633 nm, by axis, ε is −6.7 + 23i along b, −5.9 + 27i at 20° from a and −0.04 + 17i at 20° from c. Depending on the polarisation, the reflectance runs from 51 to 63%, a contrast of 12 points.", "The absorption of a small sphere of it in water has no strong, clear peak between 0.5 and 5 eV, but rises to 68 μm² per μm³ by 5 eV. The sphere's plasmon needs ε₁ near −3.5 and a small ε₂.", "From 0.58 eV to 1.86 eV, ε₁ is negative for one polarisation and positive for another, and that is the widest of several such stretches. But to count as hyperbolic it has to be larger in size than ε₂ in both, and no such range is 0.05 eV wide. Within that stretch it comes nearest at 0.76 eV, where ε is −26 + 38i at 24° from c and 11 + 45i along b."]}, "run_times": {"this_property": ["r²SCAN single point with independent-particle optics (16 atoms, 240 k-points, 120-point k-mesh for the optics, 228 bands, k·p interpolation between the k-points): 93 s on 16 vCPUs (AMD EPYC)."]}}